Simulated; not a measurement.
{"subject": "Diffusion of one W adatom on Pt(100)", "series": ["Adatoms on Pt(100), in which the adatom changes", "W adatoms on metals' fcc (100) faces, in which the substrate's metal changes"], "substrate": "The cell has Pt₈₀ and one adatom, in 11.10 × 11.10 Å at 90°, and is 23.4 Å high. It was cut from the fcc crystal (a = 3.926 Å in r²SCAN+rVV10), with close-packed rows along x, and its lowest 32 atoms are held. The clean slab was relaxed in each semilocal method, also from one random shake, which found nothing lower by over 0.02 eV. No other reconstruction was tried, whatever the real face does.", "method": {"r²SCAN+rVV10": "Plane-wave PAW in the DFT code, with a cutoff of 570 eV (the middle of a smooth one), 3 × 3 k-points centred on Γ, Gaussian smearing of 0.15 eV extrapolated to zero, and a dipole correction. Spin is collinear, with a free moment. Each site and saddle is converged to 0.03 eV/Å on DFT's own forces, and each saddle's DFT curvature along its path is negative or nearly zero, unless a doubt says otherwise. Forces had an SCF tolerance of 1e-6 eV an atom, which is looser than the default. Each energy had the default, and the program's search for lower electronic states.", "PBEsol": "Converged in the same way at its own lattice constant (-0.2%), with a cutoff of 420 eV. Its points began at r²SCAN+rVV10's, and it had no search of its own for other sites or paths.", "RPBE": "Converged in the same way at its own lattice constant (+1.7%), with a cutoff of 420 eV. r²SCAN+rVV10's points didn't give its barriers, so it had a search of its own, from those paths.", "search": "The learned potential PET-MAD-S v1.6.0 and then PET-OMat-S v1.0.0, corrected to this case's 38 r²SCAN+rVV10 points, proposed the structures. From 5 unlike places it found 1 site and traced 1 path between sites, and 2 exchanges with one surface atom, of which DFT followed the lowest if it came within about 0.6 eV of the hops. Every energy here is DFT's, but which sites a saddle joins, and the stability of each point in other directions, rest on that corrected potential.", "left_out": "The energies have no zero-point or thermal part, and no spin–orbit coupling. The cell is neutral, and the surface has no defects but those named."}, "known_errors": ["Against 87 measured barriers on flat faces, mostly of metals, r²SCAN+rVV10's median error is 26% (0.08 eV), more often too high than too low, which misses our mark of 20%. Between cases that share an adatom or a substrate and differ by over 0.1 eV, it has the right order in 169 of 186 pairs, with a mean error of 47% of the mean difference. The measurements have errors too, and those of different laboratories sometimes differ severalfold. On the 67 that all three have, the median errors are 25% in r²SCAN+rVV10, 26% in PBEsol and 19% in RPBE.", "Against 26 measured adsorption energies of metal atoms, nearly all on metals, r²SCAN+rVV10's median error is 26% (0.53 eV; always guessing the measured median gives 15%), and it binds too strongly in 21. That misses our mark of 10%.", "A harder search from other starts, begun on another potential, was made for 24 random cases of this sort. It changed none of 31 barriers by over 0.03 eV, and 2 more had a value in only one of the searches. Rearranged structures are only met by chance, and it met one over 0.1 eV below the usual search's lowest in 1 of those cases. In one its lowest site was 1.6 eV (20%) higher.", "In 15 random cases on flat metals, two more layers with a finer k-mesh and more vacuum changed barriers by a mean of 0.01 eV (2% of their mean size) and at most 0.03 eV, and adsorption energies by a mean of 0.04 eV (1% or less of their mean size) and at most 0.14 eV. In 1 case the larger cell gave no barrier. In one more the two cells' lowest sites were unlike structures, 2.8 eV apart.", "In 11 random cases on flat metals, a wider cell changed barriers by a mean of 0.01 eV (3% of their mean size) and at most 0.07 eV, and adsorption energies by a mean of 0.04 eV (1% of their mean size) and at most 0.11 eV. In one more the two cells' lowest sites were unlike structures, 1.1 eV apart."], "meanings": "An adsorption energy is from the clean slab and the free atom, and is negative where the atom binds. A barrier for hopping is the highest saddle on the lowest route that was found from the adatom's lowest site to a copy of it, less that site's energy. A structure counts as rearranged, and not as a site, if an atom of the slab has left its place, or if the adatom lies over 2 Å below where it would touch the slab from above (by covalent radii). In an exchange the adatom takes a surface atom's place, and that atom becomes the adatom. Its barrier also counts from the lowest site.", "doubts": ["Some of these results are doubtful; see the notes after them."], "energies_eV": {"barrier for hopping, in the easiest direction": {"r²SCAN+rVV10": 2.381, "PBEsol": 2.304, "RPBE": 2.216}, "barrier for exchange with a surface atom": {"r²SCAN+rVV10": 0.078, "PBEsol": 0.008, "RPBE": 0.008}, "adsorption energy": {"r²SCAN+rVV10": -7.987, "PBEsol": -8.522, "RPBE": -7.151}, "energy after an exchange, from the adatom's lowest site": {"r²SCAN+rVV10": -0.921}, "adsorption energy in the rearranged structure": {"r²SCAN+rVV10": -8.908}}, "agreement_between_methods": ["The barrier for hopping spans 0.165 eV among these 3 methods, or 7% of their mean size.", "The adsorption energy spans 1.371 eV among these 3 methods, or 17% of their mean size.", "Of the easiest hop and exchange, exchange is lower in r²SCAN+rVV10, PBEsol and RPBE.", "They agree on the sign of each energy that more than one of them gives."], "routes_in_r²SCAN+rVV10": {"barrier for hopping, in the easiest direction": "Routes of this height span the whole plane. On the corrected potential one of them has 1 move, of 2.8 Å, and advances by (0.0, 2.8) Å.", "barrier for exchange with a surface atom": "On the corrected potential the Pt atom that is pushed out ends 3.7 Å from where the adatom was."}, "sites_and_saddles_in_r²SCAN+rVV10": {"lowest site": {"place": "a fourfold hollow", "nearest_neighbours_A": "4 Pt at 2.42", "height_over_the_clean_slab's_outermost_atom_A": 1.4, "most_displaced_atom_of_the_slab": "Pt, by 0.24 Å", "adatom's_Bader_charge_e": 1.15, "adatom's_Hirshfeld_moment_muB": 0.91, "cell's_moment_muB": 1.0, "change_in_the_work_function_eV": -0.36, "atoms_around_the_adatom_A": "W 0.00 0.00 0.00; Pt 1.49 1.49 -1.21; Pt 1.49 -1.49 -1.21; Pt -1.49 1.49 -1.21; Pt -1.49 -1.49 -1.21; Pt 0.00 0.00 -3.25"}, "saddle of the hop": {"energy_over_the_lowest_site_eV": 2.381, "place": "a bridge", "nearest_neighbours_A": "2 Pt at 2.30", "height_over_the_clean_slab's_outermost_atom_A": 1.67, "most_displaced_atom_of_the_slab": "Pt, by 0.26 Å", "adatom's_Bader_charge_e": 0.95, "adatom's_Hirshfeld_moment_muB": 1.71, "cell's_moment_muB": 1.21, "change_in_the_work_function_eV": -0.66, "adatom's_rough_share_of_the_motion_along_the_path": 0.88, "atoms_around_the_adatom_A": "W 0.00 0.00 0.00; Pt -1.64 0.00 -1.61; Pt 1.64 0.00 -1.61; Pt -1.39 -2.76 -1.60; Pt 1.39 2.76 -1.60; Pt 1.40 -2.76 -1.60; Pt -1.39 2.77 -1.60; Pt 0.00 -1.36 -3.52; Pt 0.00 1.36 -3.52"}, "saddle of the exchange": {"energy_over_the_lowest_site_eV": 0.078, "nearest_neighbours_A": "4 Pt at 2.41, 1 Pt at 2.84", "height_over_the_clean_slab's_outermost_atom_A": 1.16, "most_displaced_atom_of_the_slab": "Pt, by 0.35 Å", "adatom's_Bader_charge_e": 1.18, "adatom's_Hirshfeld_moment_muB": 0.65, "change_in_the_work_function_eV": -0.29, "adatom's_rough_share_of_the_motion_along_the_path": 0.47, "atoms_around_the_adatom_A": "W 0.00 0.00 0.00; Pt 1.57 1.57 -0.94; Pt -1.57 1.57 -0.94; Pt 1.57 -1.57 -0.94; Pt -1.57 -1.57 -0.94; Pt 0.00 0.00 -2.84; Pt 2.73 0.00 -3.02; Pt 0.00 2.73 -3.02; Pt 0.00 -2.73 -3.02; Pt -2.73 0.00 -3.02"}, "end of the exchange": {"energy_over_the_lowest_site_eV": -0.921, "nearest_neighbours_A": "1 Pt at 2.43, 2 Pt at 2.60, 1 Pt at 2.63, 2 Pt at 2.64, 1 Pt at 2.70, 1 Pt at 2.88, 1 Pt at 2.89", "height_over_the_clean_slab's_outermost_atom_A": -0.05, "most_displaced_atom_of_the_slab": "Pt, by 2.40 Å, with its neighbours 1 W at 2.43, 2 Pt at 2.65 Å", "place": "in the place of the atom that it pushed out", "adatom's_Bader_charge_e": 1.52, "adatom's_Hirshfeld_moment_muB": 0.0, "change_in_the_work_function_eV": -0.3, "atoms_around_the_adatom_A": "W 0.00 0.00 0.00; Pt -1.22 1.22 1.71; Pt 2.60 0.00 0.13; Pt 0.00 -2.60 0.13; Pt -1.37 1.37 -1.77; Pt 1.34 1.37 -1.82; Pt -1.37 -1.34 -1.82; Pt 1.37 -1.37 -1.88; Pt 0.08 2.88 0.11; Pt -2.88 -0.08 0.11; Pt -0.02 0.01 -3.84; Pt 2.77 -2.77 0.07; Pt 2.81 2.80 0.07; Pt -2.80 -2.81 0.07; Pt -2.81 2.81 0.12"}}, "in_the_other_searches": {"RPBE": {"lowest site": {"place": "a fourfold hollow", "nearest_neighbours_A": "4 Pt at 2.45", "size_of_the_adatom's_moment_muB": 0.8}, "saddle of the easiest hop": {"place": "a bridge", "nearest_neighbours_A": "2 Pt at 2.32", "size_of_the_adatom's_moment_muB": 1.46}}}, "clean_surface": {"work_function_eV": {"r²SCAN+rVV10": 5.83, "PBEsol": 5.8, "RPBE": 5.51}, "top_layer's_d_band_centre_from_the_Fermi_level_eV": {"r²SCAN+rVV10": {"Pt": -2.22}}}, "free_atom": {"moment_muB": {"r²SCAN+rVV10": 6.0, "PBEsol": 6.0, "RPBE": 6.0}, "note": "Each is that method's lowest state, while the real atom has 4 unpaired electrons (by ASE's table)."}, "notes_on_the_results": {"doubts": ["r²SCAN+rVV10 converged on a lower minimum than the one given, which the search's last paths don't include, so it may have missed a lower site.", "The search met a structure in which the atom has gone beneath the surface, or displaced or reacted with its atoms, and which is 0.92 eV lower in r²SCAN+rVV10 and 1.18 eV lower in RPBE. So any barriers are those of a metastable adatom. In r²SCAN+rVV10 that structure is the exchange's end.", "In r²SCAN+rVV10 a path between sites that is lower than the hop leads down into a rearranged structure, on the corrected potential. It wasn't counted as a hop, so the atom may well sink or react before it hops, and no rates are given."]}, "run_times": ["r²SCAN+rVV10 relaxation of a bulk metal in the DFT code (1 atoms): 10 s on 8 vCPUs (AMD EPYC).", "r²SCAN+rVV10 relaxation of a clean slab (80 atoms): 942 s on 16 vCPUs (AMD EPYC).", "search for sites and paths on the learned potential PET-MAD-S v1.6.0 (81 atoms): 226 s on 8 vCPUs (Intel Xeon).", "r²SCAN+rVV10 single points that steer the search in the DFT code, 6 runs (81 atoms): 16 to 25 s each on one H100.", "search for sites and paths on the learned potential PET-OMat-S v1.0.0, corrected to the DFT points so far, 8 runs (81 atoms): 137 to 396 s each on 8 vCPUs (AMD EPYC, Intel Xeon).", "r²SCAN+rVV10 points that settle a minimum, and its search for lower states, in the DFT code, 5 runs (81 atoms): 48 to 127 s each on one H100.", "r²SCAN+rVV10 points that settle a saddle, and its search for lower states, in the DFT code, 3 runs (81 atoms): 66 to 143 s each on one H100.", "r²SCAN+rVV10 single point of a clean slab, with the search for lower states, in the DFT code (80 atoms): 872 s on 16 vCPUs (AMD EPYC).", "r²SCAN+rVV10 states of a free atom in the DFT code (1 atoms): 43 s on 8 vCPUs (AMD EPYC).", "r²SCAN+rVV10 single points for the adatom's vibrations in the DFT code, 2 runs (81 atoms): 51 to 55 s each on one H100.", "PBEsol relaxation of a bulk metal in the DFT code (1 atoms): 7 s on 8 vCPUs (AMD EPYC).", "PBEsol relaxation of a clean slab, 2 runs (80 atoms): 21 to 359 s each on 16 vCPUs (AMD EPYC).", "PBEsol single point of a clean slab, with the search for lower states, in the DFT code (80 atoms): 288 s on 16 vCPUs (AMD EPYC).", "PBEsol states of a free atom in the DFT code (1 atoms): 13 s on 8 vCPUs (AMD EPYC).", "PBEsol points that settle a minimum, and its search for lower states, in the DFT code (81 atoms): 33 s on one H100.", "PBEsol points that settle a saddle, and its search for lower states, in the DFT code, 2 runs (81 atoms): 50 to 74 s each on one H100.", "RPBE relaxation of a bulk metal in the DFT code (1 atoms): 8 s on 8 vCPUs (AMD EPYC).", "RPBE relaxation of a clean slab, 2 runs (80 atoms): 20 to 306 s each on 16 vCPUs (AMD EPYC).", "RPBE single point of a clean slab, with the search for lower states, in the DFT code (80 atoms): 298 s on 16 vCPUs (AMD EPYC).", "RPBE states of a free atom in the DFT code (1 atoms): 13 s on 8 vCPUs (AMD EPYC).", "RPBE points that settle a minimum, and its search for lower states, in the DFT code, 3 runs (81 atoms): 30 to 109 s each on one H100.", "RPBE points that settle a saddle, and its search for lower states, in the DFT code, 2 runs (81 atoms): 37 to 77 s each on one H100.", "RPBE single points that steer the search in the DFT code (81 atoms): 12 s on one H100."]}